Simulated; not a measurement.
{"material": "amorphous Ge₄₅Se₃₉Te₁₆", "nominal_atomic_percent": {"Ge": 45.0, "Se": 39.0, "Te": 16.0}, "how_its_cells_were_made": "A learned potential (a NEP) cooled 6 melts of about 100 atoms (starting temperature 1200 K) at 0.7 K/ps, under 0.3 GPa, and another, PET-MAD, annealed them. VASP, in r²SCAN+rVV10 without spin, then relaxed each glass's atoms and volume at 0 K. The melts were cooled under a load, which was chosen to bring six trial glasses near their measured densities. So fast a quench leaves more disorder than a real glass has, and the composition may really crystallise or unmix.", "cell": "Number 3 of 6. One cell's values scatter about the glass's.", "atoms_in_the_cell": {"Ge": 45, "Se": 39, "Te": 16}, "structure": {"method": "A learned potential's quench, last relaxed in r²SCAN+rVV10 by our DFT code.", "cubic_cell_side_angstrom": 14.126, "positions_angstrom": {"Ge": [[2.9, 5.23, 5.95], [1.54, 12.23, 12.85], [9.51, 9.65, 0.51], [6.68, 0.44, 9.93], [10.1, 13.52, 8.93], [6.58, 2.56, 8.57], [13.64, 5.78, 13.73], [2.47, 8.53, 12.03], [4.32, 11.15, 6.62], [2.1, 12.77, 2.27], [13.78, 9.02, 1.95], [4.35, 13.63, 9.95], [11.17, 3.39, 8.73], [13.39, 8.34, 8.15], [2.53, 10.16, 10.15], [7.34, 6.53, 1.41], [13.26, 5.84, 5.78], [10.28, 7.25, 10.92], [10.5, 8.38, 4.01], [8.82, 4.39, 7.09], [10.88, 1.62, 0.03], [3.65, 9.37, 14.01], [3.81, 11.17, 1.56], [13.6, 13.94, 6.94], [8.65, 3.07, 0.73], [9.78, 9.36, 6.19], [12.98, 0.04, 3.05], [5.81, 12.4, 3.56], [7.63, 8.46, 8.23], [0.87, 0.6, 13.47], [2.01, 2.74, 12.66], [7.69, 6.49, 13.1], [9.72, 5.97, 4.2], [6.25, 7.97, 11.53], [12.95, 3.16, 10.55], [8.65, 0.24, 2.82], [8.48, 12.03, 13.03], [11.14, 0.58, 11.84], [3.48, 5.88, 0.52], [2.32, 13.16, 4.67], [4.03, 8.62, 7.07], [10.12, 0.56, 6.23], [0.03, 7.94, 12.47], [4.23, 2.93, 7.78], [4.95, 0.85, 13.86]], "Se": [[0.89, 4.5, 4.9], [2.01, 8.44, 8.56], [5.96, 9.5, 13.48], [7.49, 10.03, 6.46], [10.01, 7.41, 13.45], [12.55, 8.42, 10.69], [11.3, 9.94, 2.36], [10.12, 1.67, 3.98], [12.16, 1.96, 6.89], [13.38, 0.83, 11.07], [4.68, 10.3, 3.68], [5.62, 7.17, 8.24], [2.65, 7.87, 1.52], [3.86, 13.13, 12.26], [7.7, 2.14, 6.53], [13.99, 12.2, 1.93], [8.08, 12.52, 4.25], [7.75, 12.9, 8.66], [3.26, 7.42, 5.16], [6.93, 1.68, 2.04], [5.76, 12.49, 1.16], [3.07, 4.99, 8.29], [0.84, 11.78, 10.48], [4.34, 2.9, 12.35], [4.38, 3.45, 5.41], [0.66, 0.79, 4.83], [7.63, 5.73, 5.2], [4.56, 11.23, 9.27], [9.78, 7.43, 7.67], [13.47, 9.79, 13.74], [2.54, 0.77, 1.32], [1.88, 11.49, 6.29], [11.43, 4.51, 4.96], [13.35, 5.88, 8.14], [9.83, 1.8, 10.13], [13.25, 1.59, 0.93], [9.35, 5.23, 1.91], [7.48, 4.59, 9.29], [7.71, 4.13, 12.8]], "Te": [[3.86, 6.22, 12.05], [11.18, 11.03, 7.68], [11.88, 12.45, 5.35], [12.9, 6.44, 1.96], [10.1, 13.23, 0.92], [13.11, 8.31, 5.1], [7.44, 0.49, 12.41], [7.89, 8.81, 2.57], [8.48, 9.46, 10.54], [10.71, 12.13, 11.4], [5.33, 5.03, 2.18], [1.41, 4.21, 0.72], [2.65, 0.87, 8.5], [11.73, 4.36, 12.6], [4.66, 0.17, 4.86], [1.13, 4.25, 10.75]]}}, "density": {"method": "The volume that VASP's r²SCAN+rVV10 gave after the learned potential's quench.", "known_error": "It was about 4% under the measured density in 32 chalcogenide glasses and films.", "g_per_cm3": 4.94}, "thermal_conductivity": {"method": "Calculated by the harmonic theory of Allen and Feldman, in r²SCAN+rVV10 without spin, by our plane-wave PAW DFT code. That relaxed the cell's atoms again at its volume, to 0.003 eV/Å, and found its force constants by perturbation theory, at 300 eV and Γ. They were interpolated to 4×4×4 wavevectors, with the long-ranged forces of the Born charges. A mode's diffusivity sums its couplings to the others by the heat flux, and we gave that sum's delta function a Gaussian's standard deviation of 0.38 meV, which is four spacings of the lower half of the modes. The modes have Bose–Einstein statistics, and the structure is frozen at every temperature. Anharmonicity, the long free paths of sound waves, any electrons' heat and a film's interfaces are left out.", "known_error": "It usually reads low, and it failed its check on changes. For about 35 chalcogenide glasses and films at room temperature, it gave a median of about 0.75 of the measured value, and 0.6 to 1.15 for eight in ten. Most bulk selenides read about 0.7, as did Ge₂Sb₂Te₅, the best-measured film, while one laboratory's films and two Te-rich glasses mostly read high. It followed the changes among bulk Ge–Ga–Se glasses, but among like tellurides it did worse than assuming none. Other temperatures are unchecked, and many such glasses soften or crystallise below 600 K.", "at_300_k_w_per_m_k": 0.184, "along_x_y_and_z_at_300_k_w_per_m_k": [0.191, 0.17, 0.191], "by_temperature_w_per_m_k": {"100 K": 0.166, "150 K": 0.176, "200 K": 0.181, "250 K": 0.183, "300 K": 0.184, "400 K": 0.185, "500 K": 0.186, "600 K": 0.186}}, "dielectric_response": {"method": "Perturbation theory in r²SCAN+rVV10 by our DFT code, on one shifted k-point, with the ions' part from the harmonic modes at Γ. One soft mode can dominate that part in a cell.", "known_error": "These weren't checked against measurements, and defect levels in a quenched cell's gap can inflate them. In 99 chalcogenide cells the electronic constant was a median 6% above that of a method in VASP, and the static one 9%. In this cell, the program warned that the k-points may be too few for this response.", "electronic_dielectric_constant": 13.7, "static_dielectric_constant": 24.0, "mean_born_charges_e": {"Ge": 2.18, "Se": -1.99, "Te": -1.26}}, "run_times": ["r²SCAN+rVV10 relaxation, perturbation theory with a field and Allen–Feldman sums in our DFT code (100 atoms): 1,056 s on 16 vCPUs (AMD EPYC)."]}